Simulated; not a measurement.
{"title": "A matched pair for the selective deposition of Mo: MoO₂Cl₂, with Si(nPr)(OMe)₃ as the inhibitor, on Co(0001) and on HfO₂", "precursor": "MoO₂Cl₂ [dichlorodioxomolybdenum]", "inhibitor": "Si(nPr)(OMe)₃ [trimethoxy(propyl)silane]", "co-reactant": "H₂ [hydrogen]", "series": ["Selective deposition: MoO₂Cl₂ [dichlorodioxomolybdenum], after Si(nPr)(OMe)₃ [trimethoxy(propyl)silane], on two surfaces. The first is each member in turn, and the second is amorphous HfO₂ with 6.7 OH per nm²", "Selective deposition: MoO₂Cl₂ [dichlorodioxomolybdenum], after each inhibitor, on two surfaces. The first is bare Co(0001), and the second is amorphous HfO₂ with 6.7 OH per nm²"], "method": "Plane-wave PAW DFT, on periodic slabs. Learned potentials quenched any glass and proposed the poses and paths, and r²SCAN+rVV10 refined the lowest, so it gives the structures, bond lengths and charges. The other functionals' energies are single points on those structures, with hybrids only where the slab has a gap. A lower pose or path may exist, and only a few sorts of first reaction were searched. On a layer those were up to three sorts at what is left of the surface, and one attack on the inhibitor.", "known_errors": "Such calculations failed our test of whether they predict a measured selectivity. A kinetic rule, which we fixed beforehand, turned their energies into a call of growth on one surface, on the other, or with no selectivity. It was right for 22 of 50 published cases (44%), where always saying “no selectivity” is right for 25. Of the 25 selective cases it got 6 and had 3 backwards, and it called 9 of the other 25 selective. Where all the functionals agreed it was right for 19 of 38. On 24 further cases it got 11, as does that same guess. This tests the slabs, the energies and that rule together, and says nothing of any one energy's accuracy. The simpler comparisons of rates that are given here weren't tested themselves, and neither they nor the methods' agreement should be read as a forecast of whether or where a film grows. Each surface is one small, ideal patch, which is taken to stay as it is. A rate is that of the most reactive site that was found, however scarce, so a face with few such sites can seem as reactive as one with many. Steps, grain boundaries, dirt, later reactions, the precursor's decomposition in the gas and the growth of nuclei are left out, so a ratio of first steps' rates isn't a film's selectivity. This method's transition states missed our check against measurements: r²SCAN+rVV10 put 18 of 19, mostly of small molecules on silicon and metals, lower against the gas than experiments do, and was off by 0.38 eV on average (76% of their mean size, or 3.7 decades in a rate at 250 °C), and rev-vdW-DF2 by 0.30 eV (59%). A second check judged r²SCAN+rVV10's mean errors by pass marks that we fixed beforehand. Its measurements are mostly of small molecules, and its desorptions mostly of weakly bound ones, near 200 K. The 55 free-energy barriers to desorption from metals were 22% off, mostly too high, which passes, but is no better than guessing one value for all (rev-vdW-DF2 was 30% off, mostly too low, and misses). Without Au and Ag r²SCAN+rVV10's error is 32%, which would miss. The 31 on bare oxides and graphite were 18% off, which passes (rev-vdW-DF2 was 29% off, and misses). The 20 prefactors of desorption were 1.5 decades off, mostly too high, which only just passes, but is no better than guessing one value for all. The 16 free-energy barriers to a first reaction on metals were 26% off, mostly too low, which misses (rev-vdW-DF2 was 26% off, mostly too low, and misses). The 14 free-energy barriers to a layer's decomposition on metals were 51% off, mostly too high, which misses, and is no better than guessing one value for all (rev-vdW-DF2 was 50% off, and misses). The worst was four times too high, in a perfect layer that left its fragments no free site, and 3 more layers gave no value. The 10 chances that a precursor reacts at a collision were 4.2 decades off, too high in 8, which misses, and is no better than guessing one value for all (rev-vdW-DF2 was 4.0 decades off, too high in 8, and misses). About half of those references are our estimates from the dose that saturates a face, whereas the calculation is for its best site. The 12 chances that H₂ or CH₄ reacts at a collision with a metal were 1.6 decades off, too high in 12, which passes (rev-vdW-DF2 was 1.0 decades off, too high in 10, and passes). The 43 full layers' densities were 27% off, which misses. On metals the outcome was right for 42 of 43 molecules that react on heating, and 18 of 27 that leave whole, which misses. Another 5 of its slowest cases hadn't ended. No rate was checked for a precursor of Mo, Ru or Hf, on a native oxide, or for any precursor on a layer.", "definitions": "Energies are electronic ones, in eV, with no zero-point term. A binding energy, a top and a reaction energy count from the surface and the molecule apart, and are negative where they lie lower. A reaction's top is its highest saddle, or what stands in for one, and its products may lie higher still. Its barrier is that top above the whole molecule's bound state, as it's given. No barrier was searched between that state and the gas or a path's start, so the desorption barrier is taken as the binding's size. A reaction's values are those of the site where its path was followed, and its product may lie lower at another. A table of the fastest reaction's rates takes each method's own fastest at each temperature. But on a layer each reaction's way in from the gas was followed too, and gives the top where it's the harder step. A layer's loss counts from the intact layer, with any co-reactant apart. It's that of one of the better-held molecules, so a weaker one may go sooner, and the last ones later. A method that has no value for it is given r²SCAN+rVV10's in the fates. Those and the uptakes are a freshly dosed layer's, before any co-reactant. A star marks what is bound to the surface, and ·H a molecule or ligand that has taken up a hydrogen.", "rates": {"about": "Rates are by transition-state theory, from each named method's energies on r²SCAN+rVV10's structures, with a value for each temperature. The spread is the range of the methods' logarithms. rev-vdW-DF2 and optB88-vdW are close kin, so their agreement shows little. Gases are ideal, with their translation, rigid rotation, symmetry number and spin. Calculated vibrations are r²SCAN+rVV10's harmonic ones, of the whole molecule and of the surface's light atoms that it engages. A small imaginary one counts as real, and any under 50 cm⁻¹ is raised to that. Vibrations from the clean face are r²SCAN+rVV10's harmonic ones for the same sort of state without the inhibitor, so they leave out any entropy that crowding takes. Estimated vibrations come from a rule of ours, which turns a gas's rigid motions into soft vibrations and is fitted to calculated ones, so their prefactors are only typical ones. On 919 calculated states, most of them outside that fit, it misses the free energy's thermal part by 12% on average (about 13-fold in a rate at 280 °C), and by far more with bulky ligands, so it's shifted to match a like calculated state where there is one. Every site is taken to cover 0.2 nm², to match the calculated one, to ignore its neighbours and to trap each molecule that strikes it while it's empty. Desorption follows from that by detailed balance. “At once” marks a constant over kT/h, about 10¹³ s⁻¹, where this theory fails and no spread is given. A reaction's rate is how fast an unreacted site is converted for good, if that were its only reaction. A product can fall back until its by-product leaves, or until a further step uses it up, which is assumed to take a second. Only the time that a site spends unreacted is counted, so a rate can exceed that step's. A reaction with no barrier, whose product lies below the bound molecule, is taken straight from the gas, with no wait as that molecule, so its rate is an upper limit. A layer's group that leaves as a molecule counts as lost only once it's in the gas. An H atom that splits off an arriving molecule on a metal is assumed not to return. The rate includes the wait for a molecule, so it can't exceed the collisions, and methods that all reach that limit may still differ on the barrier. Tunnelling, other conformers and a weakly bound molecule's free gliding are left out, so the spread isn't the whole error. These are single steps on an ideal face, and not rates of growth.", "celsius": [250, 400, 550], "pressures_Pa": {"precursor": 10, "inhibitor": 100, "co-reactant": 100}}, "surfaces": {"Co(0001)": {"is": "bare Co(0001)", "work_function_eV": {"r²SCAN+rVV10": 5.11}}, "HfO₂": {"is": "amorphous HfO₂ with 6.7 OH per nm²", "note": "This is one patch of 1.2 nm² of one glass, whose sites differ from each other and from other patches'.", "slab's_band_edges_from_the_vacuum_eV": {"r²SCAN+rVV10": {"highest_filled": -5.69, "lowest_empty": -1.4}, "HSE06-D3(BJ)": {"highest_filled": -6.39, "lowest_empty": -1.07}}}}, "precursor_on_the_clean_surfaces": {"Co(0001)": {"cell": "0.84 nm², 64 atoms before the gas, 3×3 k-points and 540 eV", "whole_molecule": {"held_by": "4 bonds between its Mo and the face's Co, 4 bonds between its O and the face's Co and 2 bonds between its Cl and the face's Co", "shortest_distances_Å": {"its Mo to the face's Co": 2.36, "its O to the face's Co": 1.97, "its Cl to the face's Co": 2.37}, "its_most_stretched_bond": "Mo–Cl, by 18%", "bader_charge_of_the_bound_molecule_e": -1.24, "binding_energy_eV": {"r²SCAN+rVV10": -2.76, "rev-vdW-DF2": -2.22, "optB88-vdW": -2.23, "spread": "0.54 eV (20%)"}, "vibrations": "calculated", "desorption": {"log10_prefactor_per_second_at_400_C": 17.3, "log10_rate_constant_per_second": {"r²SCAN+rVV10": [-8.1, -2.4, 1.2], "rev-vdW-DF2": [-2.9, 1.6], "optB88-vdW": [-3.0, 1.6, 4.4]}}}, "fastest_reaction_by_r²SCAN+rVV10_at_400_C": {"equation": "MoO₂Cl₂ → MoO₂Cl* + Cl*", "doubts": ["Some of these results are doubtful; see the notes after them."], "sort": "scission of its Mo–Cl bond", "bader_charge_of_the_gas's_atoms_at_its_end_e": -1.26, "reaction_energy_eV": {"r²SCAN+rVV10": -3.24, "rev-vdW-DF2": -2.68, "optB88-vdW": -2.69, "spread": "0.56 eV (17%)"}, "vibrations": "calculated", "notes_on_the_results": {"doubts": ["No barrier was found on the path to its product, so its rate is an upper limit.", "Its reaction energy is that of a lower form of the product, to which no way was calculated."]}}, "other_reactions": [{"equation": "MoO₂Cl₂ → MoOCl₂* + O*", "doubts": ["Some of these results are doubtful; see the notes after them."], "r²SCAN+rVV10": {"reaction_energy_eV": -2.31}, "notes_on_the_results": {"doubts": ["At 400 °C its product mostly falls back.", "Its reaction energy is that of a lower form of the product, to which no way was calculated."]}}]}, "HfO₂": {"doubts": ["Some of these results are doubtful; see the notes after them."], "whole_molecule": {"held_by": "2 bonds between its Mo and the face's O, 1 bond between its O and the face's Hf, 1 hydrogen bond between its Cl and the face's H and 1 hydrogen bond between its O and the face's H", "shortest_distances_Å": {"its Mo to the face's O": 2.07, "its O to the face's Hf": 2.21, "its Cl to the face's H": 2.14}, "its_most_stretched_bond": "Mo–Cl, by 9%", "bader_charge_of_the_bound_molecule_e": -0.22, "binding_energy_eV": {"r²SCAN+rVV10": -1.92, "rev-vdW-DF2": -1.5, "optB88-vdW": -1.7, "HSE06-D3(BJ)": -1.88, "ωB97M-V": -1.86, "spread": "0.42 eV (22%)"}, "vibrations": "calculated", "desorption": {"log10_prefactor_per_second_at_400_C": 18.1, "log10_rate_constant_per_second": {"r²SCAN+rVV10": [0.8, 4.7, 7.1], "rev-vdW-DF2": [4.8, 7.8, 9.7], "optB88-vdW": [3.0, 6.4, 8.5], "HSE06-D3(BJ)": [1.3, 5.0, 7.4], "ωB97M-V": [1.4, 5.1, 7.5], "spread": [4.0, 3.1, 2.6]}}}, "fastest_reaction_by_r²SCAN+rVV10_at_400_C": {"equation": "O–H* + MoO₂Cl₂ → O–MoO₂Cl* + HCl", "doubts": ["Some of these results are doubtful; see the notes after them."], "sort": "exchange of its Cl with the face's O–H", "lengths_at_its_top_Å": {"O–H, parting": 1.37, "H–Cl, forming": 1.44, "Mo–O, forming": 1.89}, "reaction_energy_with_the_by_product_in_the_gas_eV": {"r²SCAN+rVV10": -1.02, "rev-vdW-DF2": -0.77, "optB88-vdW": -0.89, "HSE06-D3(BJ)": -1.1, "ωB97M-V": -1.01, "spread": "0.33 eV (32%)"}, "the_same_with_the_product_settled_to_a_lower_form_which_the_rates_do_not_use_eV": {"r²SCAN+rVV10": -1.22, "rev-vdW-DF2": -0.93, "optB88-vdW": -1.05, "HSE06-D3(BJ)": -1.31, "ωB97M-V": -1.21, "spread": "0.38 eV (31%)"}, "desorption_barrier_of_the_by_product_eV": {"r²SCAN+rVV10": 0.36, "rev-vdW-DF2": 0.33, "optB88-vdW": 0.36, "HSE06-D3(BJ)": 0.38, "ωB97M-V": 0.28, "spread": "0.10 eV (28%)"}, "vibrations": "calculated", "log10_prefactor_per_second_at_400_C": 12.4, "notes_on_the_results": {"doubts": ["An approximate top stands in for its transition state, so its rate is rough.", "Its top is a saddle that a separate search of ours found, and wasn't converged again here."]}}, "other_reactions": [{"equation": "MoO₂Cl₂ → MoO₂Cl* + Cl*", "doubts": ["Some of these results are doubtful; see the notes after them."], "r²SCAN+rVV10": {"reaction_energy_eV": -1.87}, "notes_on_the_results": {"doubts": ["At 400 °C its product mostly falls back.", "One of its bonds parts where no saddle was located, so its saddle is that of another stage.", "Its saddle is very loose, or another motion's."]}}, {"equation": "O–H* + MoO₂Cl₂ → O–MoOCl₂(OH)*", "doubts": ["Some of these results are doubtful; see the notes after them."], "r²SCAN+rVV10": {"reaction_energy_eV": -1.96}, "notes_on_the_results": {"doubts": ["At 400 °C its product mostly falls back.", "Its reaction energy is that of a lower form of the product, to which no way was calculated."]}}], "notes_on_the_results": {"doubts": ["D3's coefficients for Mo switch near these structures, by a step of about 0.09 eV for each such atom, so HSE06-D3(BJ)'s values are less sure."]}}}, "inhibitor_on_the_clean_surfaces": {"Co(0001)": {"cell": "1.47 nm², 112 atoms before the gas, 3×3 k-points and 540 eV", "whole_molecule": {"held_by": "2 bonds between its O and the face's Co", "shortest_distances_Å": {"its O to the face's Co": 2.17}, "bader_charge_of_the_bound_molecule_e": -0.06, "binding_energy_eV": {"r²SCAN+rVV10": -1.5, "rev-vdW-DF2": -1.16, "optB88-vdW": -1.34, "spread": "0.34 eV (23%)"}, "vibrations": "calculated", "desorption": {"log10_prefactor_per_second_at_400_C": 19.6, "log10_rate_constant_per_second": {"r²SCAN+rVV10": [6.2, 9.2, 11.1], "rev-vdW-DF2": [9.4, 11.7, 13.1], "optB88-vdW": [7.8, 10.4, 12.1], "spread": [3.2, 2.5, 2.0]}}}, "fastest_reaction_by_r²SCAN+rVV10_at_400_C": {"equation": "Si(nPr)(OMe)₃ → C₆H₁₅O₃Si* + H*, by C–H scission", "doubts": ["Some of these results are doubtful; see the notes after them."], "sort": "scission of one of its C–H bonds", "lengths_at_its_top_Å": {"C–H, parting": 1.62}, "bader_charge_of_the_gas's_atoms_at_its_end_e": -0.79, "reaction_energy_eV": {"r²SCAN+rVV10": -1.45, "rev-vdW-DF2": -1.09, "optB88-vdW": -1.12, "spread": "0.36 eV (25%)"}, "vibrations": "calculated", "log10_prefactor_per_second_at_400_C": 12.7, "notes_on_the_results": {"doubts": ["By r²SCAN+rVV10 at 400 °C its H could return within a second, so its rate holds only if that H is carried off.", "Its reaction energy is that of a lower form of the product, to which no way was calculated."]}}, "other_reactions": [{"equation": "Si(nPr)(OMe)₃ → Si(nPr)(OMe)₂* + OMe*", "doubts": ["Some of these results are doubtful; see the notes after them."], "r²SCAN+rVV10": {"reaction_energy_eV": -1.76}, "notes_on_the_results": {"doubts": ["At 400 °C its product mostly falls back.", "Another proposed path, which might be lower, came to nothing in DFT.", "A stretch of its way has no located saddle, and a higher one may lie there.", "Its reaction energy is that of a lower form of the product, to which no way was calculated."]}}]}, "HfO₂": {"whole_molecule": {"held_by": "1 bond between its O and the face's Hf and 1 hydrogen bond between its O and the face's H", "shortest_distances_Å": {"its O to the face's Hf": 2.37, "its O to the face's H": 1.99}, "bader_charge_of_the_bound_molecule_e": 0.01, "binding_energy_eV": {"r²SCAN+rVV10": -1.54, "rev-vdW-DF2": -1.2, "optB88-vdW": -1.58, "HSE06-D3(BJ)": -1.63, "ωB97M-V": -1.67, "spread": "0.47 eV (31%)"}, "vibrations": "calculated", "desorption": {"log10_prefactor_per_second_at_400_C": 20.4, "log10_rate_constant_per_second": {"r²SCAN+rVV10": [7.0, 10.0, 11.9], "rev-vdW-DF2": [10.3, 12.6, "at once"], "optB88-vdW": [6.7, 9.8, 11.7], "HSE06-D3(BJ)": [6.2, 9.4, 11.4], "ωB97M-V": [5.7, 9.1, 11.1], "spread": [3.5, null]}}}, "fastest_reaction_by_r²SCAN+rVV10_at_400_C": {"equation": "O–H* + Si(nPr)(OMe)₃ → O–Si(nPr)(OMe)₂* + MeOH", "sort": "exchange of its OMe with the face's O–H", "lengths_at_its_top_Å": {"O–H, parting": 1.24, "Si–O, parting": 1.88, "H–O, forming": 1.19, "Si–O, forming": 1.64}, "reaction_energy_with_the_by_product_in_the_gas_eV": {"r²SCAN+rVV10": -0.8, "rev-vdW-DF2": -0.69, "optB88-vdW": -0.84, "HSE06-D3(BJ)": -0.94, "ωB97M-V": -0.83, "spread": "0.25 eV (31%)"}, "the_same_with_the_product_settled_to_a_lower_form_which_the_rates_do_not_use_eV": {"r²SCAN+rVV10": -1.09, "rev-vdW-DF2": -0.87, "optB88-vdW": -1.13, "HSE06-D3(BJ)": -1.22, "ωB97M-V": -1.2, "spread": "0.35 eV (32%)"}, "desorption_barrier_of_the_by_product_eV": {"r²SCAN+rVV10": 1.14, "rev-vdW-DF2": 1.02, "optB88-vdW": 1.12, "HSE06-D3(BJ)": 1.05, "ωB97M-V": 1.12, "spread": "0.12 eV (11%)"}, "vibrations": "calculated", "log10_prefactor_per_second_at_400_C": 10.8}, "other_reactions": [{"equation": "Si(nPr)(OMe)₃ → Si(nPr)(OMe)₂* + OMe*, with further changes of bonds", "r²SCAN+rVV10": {"reaction_energy_eV": -1.93}, "notes_on_the_results": {"doubts": ["At 400 °C its product mostly falls back.", "Bonds other than its own changed too, and the energies include that.", "A path with a saddle 0.19 eV lower was passed over, for its poorer product or its other stages."]}}]}}, "inhibitor_layers": {"HfO₂": {"form": "a layer of SiC₅H₁₃O₂ from Si(nPr)(OMe)₃, held by Si–O bonds, in place of some of the face's H (Si(nPr)(OMe)₃ + H* → SiC₅H₁₃O₂* + CH₄O)", "molecules_in_the_cell": 3, "molecules_per_nm2": 2.5, "bonds_to_the_face": {"Si–O": {"for_each_molecule": 1.0, "mean_Å": 1.61}, "O–Hf": {"for_each_molecule": 0.7, "mean_Å": 2.52}}, "hydrogen_bonds": {"the face's O–H to its O": {"for_each_molecule": 0.7, "mean_Å": 1.82}}, "share_of_the_face_hidden_from_above": 0.96, "widest_opening_from_above_Å": 1.4, "widest_opening_with_one_missing_Å": 4.1, "face's_protons_left_in_the_cell": {"O–H": 5}, "loss_by_heat": {"equation": "C₅H₁₃O₃Si* + H* → C₅H₁₄O₃Si", "doubts": ["Some of these results are doubtful; see the notes after them."], "reaction_energy_with_the_by_product_in_the_gas_eV": {"r²SCAN+rVV10": 2.25, "rev-vdW-DF2": 1.91, "optB88-vdW": 2.3, "HSE06-D3(BJ)": 2.2, "ωB97M-V": 2.36, "spread": "0.45 eV (20%)"}, "vibrations": "calculated", "log10_rate_per_molecule_per_second": {"r²SCAN+rVV10": [1.1, 5.6, 7.6], "rev-vdW-DF2": [4.3, 7.2, 8.5], "optB88-vdW": [0.5, 5.3, 7.9], "HSE06-D3(BJ)": [1.6, 5.9, 7.8], "ωB97M-V": [0.0, 4.7, 6.8], "spread": [4.3, 2.5, 1.7]}, "notes_on_the_results": {"doubts": ["A stretch of its way has no located saddle, and a higher one may lie there.", "The layer is crowded, in that its weakest molecule gains 0.5 eV less than a lone one in r²SCAN+rVV10. Any one molecule's loss can relieve that, so a fast loss may only thin the layer."]}}, "loss_by_H₂": {"equation": "C₅H₁₃O₃Si* + H₂ → C₅H₁₄O₃Si + H*", "doubts": ["Its top is the highest structure on the lowest way through all that DFT's search calculated, and may be no true saddle.", "Some of these results are doubtful; see the notes after them."], "reaction_energy_with_the_by_product_in_the_gas_eV": {"r²SCAN+rVV10": 2.75, "rev-vdW-DF2": 2.48, "optB88-vdW": 2.9, "HSE06-D3(BJ)": 2.59, "ωB97M-V": 2.76, "spread": "0.42 eV (15%)"}, "vibrations": "calculated and estimated", "log10_rate_per_molecule_per_second": {"r²SCAN+rVV10": [-14.3, -8.8, -6.2], "rev-vdW-DF2": [-12.3, -8.6, -6.3], "optB88-vdW": [-15.7, -9.7, -6.7], "HSE06-D3(BJ)": [-12.8, -8.1, -5.9], "ωB97M-V": [-14.5, -9.4, -6.9], "spread": [3.4, 1.6, 1.0]}, "notes_on_the_results": {"doubts": ["An approximate top stands in for its transition state, so its rate is rough.", "Its top has no imaginary vibration among the atoms that were moved, so it's very flat, or needs more of the face to move.", "The layer is crowded, in that its weakest molecule gains 0.5 eV less than a lone one in r²SCAN+rVV10. Any one molecule's loss can relieve that, so a fast loss may only thin the layer."]}}}}, "precursor_on_a_full_layer": {"HfO₂": {"note": "These take the layer as given, though r²SCAN+rVV10 doesn't show it to stay at 250 or 400 or 550 °C.", "doubts": ["Some of these results are doubtful; see the notes after them."], "not_searched": ["The clean face's reaction O–H* + MoO₂Cl₂ → O–MoOCl₂(OH)* wasn't searched here."], "whole_molecule": {"held_by": "no bond or hydrogen bond, going by distances", "shortest_distances_Å": {"its Mo to an inhibitor's H": 2.92}, "height_of_its_Mo_above_the_undisturbed_layer's_highest_heavy_atom_Å": 0.9, "bader_charge_of_the_bound_molecule_e": -0.02, "binding_energy_eV": {"r²SCAN+rVV10": -0.39, "rev-vdW-DF2": -0.34, "optB88-vdW": -0.52, "HSE06-D3(BJ)": -0.49, "spread": "0.18 eV (46%)"}, "vibrations": "estimated", "desorption": {"log10_rate_constant_per_second": {"r²SCAN+rVV10": ["at once", "at once", "at once"], "rev-vdW-DF2": ["at once", "at once", "at once"], "optB88-vdW": [12.8, "at once", "at once"], "HSE06-D3(BJ)": ["at once", "at once", "at once"]}}}, "other_reactions": [{"equation": "O–[C₅H₁₃O₂Si]* + MoO₂Cl₂ → O–MoOCl₂(O[C₅H₁₃O₂Si])*, where the inhibitor's group is in square brackets", "doubts": ["Some of these results are doubtful; see the notes after them."], "notes_on_the_results": {"doubts": ["At 400 °C its product mostly falls back.", "Its saddle wasn't followed down to the reactants and the products.", "Other bonds changed too, or an inhibitor was pushed up, and the energies include that."]}}], "notes_on_the_results": {"doubts": ["D3's coefficients for Mo switch near these structures, by a step of about 0.14 eV for each such atom, so HSE06-D3(BJ)'s values are less sure."]}}}, "precursor_on_a_layer_with_one_molecule_missing": {"HfO₂": {"note": "These take the layer as given, though r²SCAN+rVV10 doesn't show it to stay at 250 or 400 or 550 °C.", "doubts": ["Some of these results are doubtful; see the notes after them."], "not_searched": ["The clean face's reaction O–H* + MoO₂Cl₂ → O–MoOCl₂(OH)* wasn't searched here."], "whole_molecule": {"held_by": "bonding of its Mo to the face's O, bonding of its O to the face's Hf and hydrogen bonding of its Cl to the face's H", "shortest_distances_Å": {"its Cl to the face's H": 2.51, "its O to the face's Hf": 2.29, "its Mo to the face's O": 2.01}, "height_of_its_Mo_above_the_undisturbed_layer's_highest_heavy_atom_Å": -2.4, "bader_charge_of_the_bound_molecule_e": -0.24, "binding_energy_eV": {"r²SCAN+rVV10": -1.52, "rev-vdW-DF2": -1.27, "optB88-vdW": -1.56, "HSE06-D3(BJ)": -1.64, "ωB97M-V": -1.52, "spread": "0.37 eV (24%)"}, "vibrations": "estimated", "desorption": {"log10_prefactor_per_second_at_400_C": 17.2, "log10_rate_constant_per_second": {"r²SCAN+rVV10": [2.5, 5.8, 7.9], "rev-vdW-DF2": [5.0, 7.7, 9.4], "optB88-vdW": [2.1, 5.5, 7.6], "HSE06-D3(BJ)": [1.3, 4.9, 7.1], "ωB97M-V": [2.5, 5.8, 7.9], "spread": [3.7, 2.8, 2.3]}}}, "other_reactions": [{"equation": "O–[C₅H₁₃O₂Si]* + MoO₂Cl₂ → O–MoO₂Cl* + [C₅H₁₃O₂Si]Cl*, where the inhibitor's group is in square brackets", "doubts": ["Some of these results are doubtful; see the notes after them."], "r²SCAN+rVV10": {"reaction_energy_eV": -0.91}, "notes_on_the_results": {"doubts": ["At 400 °C its product mostly falls back.", "Other bonds changed too, or an inhibitor was pushed up, and the energies include that."]}}], "notes_on_the_results": {"doubts": ["Other bonds changed too, or an inhibitor was pushed up, and the energies include that.", "D3's coefficients for Mo switch near these structures, by a step of about 0.13 eV for each such atom, so HSE06-D3(BJ)'s values are less sure."]}}}, "comparison": {"about": "These are calculated steps on ideal slabs, and no forecast of whether or where a film grows, even where the methods agree. A rule that we built on such steps called 22 of 50 published cases of selective deposition rightly (44%), where always saying “no selectivity” gets 25. What follows comes from the same states as the rates above. The precursor's uptake is how often an empty site gains it for at least a second. Where the bound molecule stays that long, every collision is assumed to count, less any that a calculated saddle before that state turns back. Otherwise it's the collisions times the chance of its likeliest reaction that leaves its central atom there. It has a range where a product can fall back or carry that atom off, or where the whole molecule, if it ignored its neighbours, would fill most sites but leaves within a second, as the further step that uses that state up takes a second or no time. Where r²SCAN+rVV10 has a by-product leave within that second, its calculated exit is the further step, and gives no range. By our own criterion the inhibitor stays where a lone molecule takes the layer's form within 100 s at 100 Pa, and then can't return to the gas within a second. A form that loses an H to a metal, or an acidic one to a bare metallic nitride's N or a metal's adsorbed O (whose hop to the metal is assumed), stays instead unless it's over 0.2 eV uphill in free energy, with that H adsorbed or gone as H₂ at 0.1 Pa, and always where we lack the H's energy. The layer is then taken to be complete, unless heat removes one of its molecules, or takes one over the top of a scission on a metal (other than a β hydrogen's), within a second, which may only thin it, and the precursor then has no rate. Nor has it where a form that wouldn't last crosses such a top, or loses one of two fragments other than H, sooner than it returns to the gas. Otherwise, where no form stays the surface is taken to be clean, though a few molecules may still break there, and where only another form does, whose layer wasn't calculated, the precursor has no rate. A layer is full by our own cut-off on what a further molecule gains, and a missing molecule's site is as it was before the inhibitor came. Further bonds, cross-links and reactions of a molecule's leftover ligands are left out, and only a few sorts of loss were searched. A form that has given off a by-product is assumed not to return, though on a hydroxylated oxide it might, by taking a neighbouring OH's proton.", "the_inhibitor's_fate": {"Co(0001)": {"note": "These leave out its decomposition, which has no calculated rate.", "r²SCAN+rVV10": ["stays unless it decomposes", "has no known fate (its layer's energies and a lone molecule's disagree)", "doesn't stay"], "rev-vdW-DF2": ["has no known fate (its layer's energies and a lone molecule's disagree)", "doesn't stay", "doesn't stay"], "optB88-vdW": ["stays only if its by-product can't return", "doesn't stay", "doesn't stay"]}, "HfO₂": {"r²SCAN+rVV10": ["thins or decomposes", "thins or decomposes", "thins or decomposes"], "rev-vdW-DF2": ["thins or decomposes", "thins or decomposes", "thins or decomposes"], "optB88-vdW": ["thins or decomposes", "thins or decomposes", "thins or decomposes"], "HSE06-D3(BJ)": ["thins or decomposes", "thins or decomposes", "thins or decomposes"], "ωB97M-V": ["stays", "thins or decomposes", "thins or decomposes"]}}, "log10_of_the_precursor's_uptake_on_Co(0001)_over_that_on_HfO₂": {"without the inhibitor": {"r²SCAN+rVV10": [0.0, 0.0, 0.0], "rev-vdW-DF2": [0.0, 0.0, "-1.4 to 0.1"], "optB88-vdW": [0.0, 0.0, "-1.5 to 0.0"], "spread": [0.0, 0.0, 1.5]}}, "at_400_C": {"the inhibitor": "By r²SCAN+rVV10, on Co(0001) the inhibitor has no known fate (its layer's energies and a lone molecule's disagree), and on HfO₂ it thins or decomposes. On HfO₂ heat removes a better-held molecule of the layer in very roughly 10^-6 s (C₅H₁₃O₃Si* + H* → C₅H₁₄O₃Si, +2.2 eV). What that leaves can differ from the calculated gap. By rev-vdW-DF2 and optB88-vdW, on Co(0001) it doesn't stay.", "without the inhibitor": "By r²SCAN+rVV10, on Co(0001) the precursor binds by 2.8 eV and stays, and is assumed to be taken up at every collision, which is an upper limit, as any barrier on its way in is left out. On HfO₂ the precursor is taken up by reacting (O–H* + MoO₂Cl₂ → O–MoO₂Cl* + HCl), at very roughly 10^4 s⁻¹. On HfO₂ the top is approximate, so the rate is rough. Its calculated uptake is within tenfold on the two by all 3 methods. It's over 1 s⁻¹ on both by all 3 methods."}}}